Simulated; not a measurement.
{"formula": "Na3DyCl6", "space_group": "P2_1/c", "property": "orbital make-up of the electronic states", "method": {"name": "r²SCAN+rVV10, with Löwdin's projections of the states", "program": "our DFT code", "known_error": "In our tests on 61 crystals, our DFT code and VASP agreed within 0.05 eV on a centre and 1 point on a share nine times in ten, but another choice of orbitals often changes a share by 10 to 60% of itself, and typically moves a centre by 0.1 eV, or by 0.3 for an early metal's d and 0.7 for a metal's p."}, "notes": ["Our DFT code projects the states on free atoms' orbitals, made orthogonal by Löwdin's method, and our own script averages over energy, so counts and shares are approximate.", "A shell's centre is the mean energy of the middle 80% of its filled states, over all its element's atoms, and its marks are the means around their 10% and 90% points. Its count includes its share of the bonds, so a formally empty shell has one too.", "Energies are from the valence-band top, and states are counted down to −17 eV. A shell may have gaps between its marks, so its centre is a mean and needn't be a level. Weight in a distant band can pull a mark far out, and the centre too.", "The shares of the highest filled and the lowest empty state are means over any states that are degenerate with them. Those within 0.3 eV can differ, since a flatter band nearby can outweigh that state.", "The rest of the states lies in shells that aren't named, such as most elements' outer s, or in no orbital, as between the atoms. Most metals' empty p shells aren't projected on, so their neighbours' counts and shares take in part of that weight.", "The d shell of Dy is wide enough to take in part of the neighbours' states, so its weight in the filled states can be too high.", "The remaining notes are on the crystal's structure and ground state.", "Dy is calculated as trivalent, with its 4f electrons held in the core, so their moment and levels are left out. Its PAW file is pslibrary's, regenerated with an added f projector that was set by agreement with VASP.", "The gap in r²SCAN+rVV10 is usually too narrow, but the 4f levels that are left out, above all Pr's and Tb's, can really lie inside a wide gap, and make the real one narrower still."], "values": {"filled_shells": {"Dy 5d": {"electrons_per_atom": 1.7, "centre_eV": null, "lower_mark_eV": null, "upper_mark_eV": -1.0}, "Cl 3p": {"electrons_per_atom": 5.6, "centre_eV": -1.07, "lower_mark_eV": -2.1, "upper_mark_eV": -0.2}}, "shares_within_0.3_eV_of_the_valence_band_top_percent": {"Cl 3p": 99, "the rest": 1}, "shares_within_0.3_eV_of_the_conduction_band_bottom_percent": {"Dy 5d": 81, "Cl 3p": 10, "the rest": 9}, "shares_of_the_highest_filled_state_percent": {"Cl 3p": 99, "the rest": 1}, "shares_of_the_lowest_empty_state_percent": {"Dy 5d": 78, "Cl 3p": 8, "the rest": 13}}, "structure": {"cell": {"a": 6.7, "b": 7.226, "c": 11.932, "beta": 122.89}, "sites": [["Na", "2a", 0, 0, 0], ["Na", "4e", 0.2077, 0.0882, 0.7418], ["Dy", "2d", 0.5, 0, 0.5], ["Cl", "4e", 0.1114, 0.1802, 0.4313], ["Cl", "4e", 0.2518, 0.6917, 0.4205], ["Cl", "4e", 0.4052, 0.0625, 0.2576]], "relaxed_in": "r²SCAN+rVV10", "starting_structure": "a measured one from the Crystallography Open Database"}, "ground_state": {"method": "r²SCAN+rVV10", "program": "our DFT code", "energy_above_hull_meV_per_atom": 7, "magnetic_order_without_4f_moments": "none"}, "notes_on_the_results": {"notes": ["Part of Dy 5d lies far down, among the s bands, which pull its lower mark down to −13.2 eV, and can pull its centre too, which comes out at −3.30 eV, so neither is given as a value."]}, "run_times": {"this_property": ["Our DFT code, r²SCAN+rVV10 single point with density of states (20 atoms, 48 k-points, 432-point k-mesh for the density of states): 51 s on 16 vCPUs (AMD EPYC)."]}}